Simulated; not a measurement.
{"formula": "K4RuO4", "space_group": "I4/m", "property": "electric field gradients and quadrupole couplings", "method": {"name": "r²SCAN", "program": "dft", "known_error": "In our tests on 74 crystals, none a known magnet or with a U, 83 quadrupole couplings lay typically 10% from the measured ones, but small ones can be far off, and in four salts with nearly degenerate d orbitals Fe's Mössbauer splittings were mostly 1.6 to 3 times too large."}, "notes": ["The gradients are for atoms at rest. Vzz is the tensor's principal value of largest size. A coupling is the size of eQVzz/h, for the isotope's tabulated quadrupole moment Q (Stone, IAEA, INDC(NDS)-0833, 2021).", "The gradients are those of the magnetic state, whose order, uneven filling of the orbitals or slight distortion can give a site a gradient or an asymmetry that the structure's symmetry forbids. Where it makes a site's atoms differ, the largest is given. An NQR line leaves out the hyperfine field of that order, which would split it.", "The remaining notes are on the crystal's structure and ground state.", "r²SCAN can choose the wrong magnetic order, or give one to a crystal that really has none."], "caution": "The crystal's structure or ground state is in some doubt; see the notes after the results.", "structure": {"cell": {"a": 7.771, "c": 5.388}, "sites": [["K", "8h", 0.2052, 0.4074, 0], ["Ru", "2a", 0, 0, 0], ["O", "8h", 0.0742, 0.7676, 0]], "relaxed_in": "r²SCAN", "starting_structure": "a calculated one, made by putting other elements into a structure from the Materials Project or the Crystallography Open Database and relaxing it with the learned potential PET-OMat"}, "values": {"sites": {"K": {"Vzz_1e21_V_per_m2": 2.64, "asymmetry": 0.18, "Vzz_axis": "at right angles to c", "isotope": "39K", "quadrupole_coupling_size_MHz": 3.84, "highest_NQR_line_MHz": 1.93}, "Ru": {"Vzz_1e21_V_per_m2": 0.72, "asymmetry": 0.0, "isotope": "101Ru", "quadrupole_coupling_size_MHz": 7.96, "highest_NQR_line_MHz": 2.39}, "O": {"Vzz_1e21_V_per_m2": -2.19, "asymmetry": 0.75, "isotope": "17O", "quadrupole_coupling_size_MHz": 1.35, "highest_NQR_line_MHz": 0.373}}}, "ground_state": {"method": "r²SCAN", "program": "dft", "energy_above_hull_meV_per_atom": 0, "magnetic_order": "antiferromagnetic"}, "notes_on_the_results": {"notes": ["The remaining notes are on the crystal's structure and ground state.", "Without a U, the gap in r²SCAN of a compound with moments on an open d shell can be several times too narrow.", "The ground state leaves out spin–orbit coupling, which is strong on Ru, and can change or remove the moments, and with them the order and any gap."]}, "run_times": {"this_property": ["r²SCAN single point with electric field gradients (18 atoms, 128 k-points, spin-polarised): 56 s on 16 vCPUs (Intel Xeon)."]}}